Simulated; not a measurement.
{"formula": "LiCdScF6", "space_group": "P-31c", "property": "effective masses", "method": {"name": "r²SCAN without spin–orbit coupling or phonons, as the bare bands' conductivity masses, averaged over each edge's carriers at 300 K", "program": "The DFT code and BoltzTraP2 26.3.1", "known_error": "We have no test on bands as narrow as its holes', whose masses depend strongly on the functional, and whose real carriers often hop as small polarons, while in our tests the electrons' masses of 12 semiconductors were 8% off HSE06's."}, "notes": ["A carrier's mass is the harmonic mean over directions.", "The distance to the next band is the least at one k-point, among the states within 0.1 eV of the edge.", "The remaining notes are on the crystal's structure and ground state.", "The gap of a halide in r²SCAN is typically 25 to 35% too narrow, by our tests."], "values": {"electron_mass_mₑ": 0.73, "electron_masses_by_direction_mₑ": {"in the ab plane": 0.77, "along c": 0.67}, "electron_density_of_states_mass_mₑ": 0.72, "effective_density_of_conduction_states_at_300_K_per_cm3": 1.5e+19, "conduction_bottom_at": "Γ", "distance_to_the_next_conduction_band_eV": 1.01, "hole_mass_mₑ": 3.3, "hole_masses_by_direction_mₑ": {"in the ab plane": 3.8, "along c": 2.6}, "hole_density_of_states_mass_mₑ": 9.9, "effective_density_of_valence_states_at_300_K_per_cm3": 7.8e+20, "valence_top_at": "M", "distance_to_the_next_valence_band_eV": 0.0}, "structure": {"cell": {"a": 5.216, "c": 9.595}, "sites": [["Li", "2c", "1/3", "2/3", 0.25], ["Cd", "2b", 0, 0, 0], ["Sc", "2d", "2/3", "1/3", 0.25], ["F", "12i", 0.0005, 0.3502, 0.6362]], "relaxed_in": "r²SCAN", "starting_structure": "a calculated one from the Alexandria database"}, "ground_state": {"method": "r²SCAN", "program": "dft", "energy_above_hull_meV_per_atom": 21, "magnetic_order": "none"}, "run_times": {"this_property": ["r²SCAN single point with band energies (18 atoms, 48 k-points, bands at 40 k-points): 13 s on 4 vCPUs (Intel Xeon).", "r²SCAN single point with band energies, 4 runs (18 atoms, 48 k-points): from 10 s (bands at 175 k-points) to 23 s (bands at 320 k-points) on 16 vCPUs, summing to 57 s.", "BoltzTraP2, band interpolation and Boltzmann transport (18 atoms, 7 bands, 415 irreducible k-points): 11 s on 4 vCPUs (AMD EPYC).", "Together these used 17 vCPU-minutes."]}}